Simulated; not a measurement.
{"formula": "C10H13NO4", "space_group": "P-1", "property": "effective masses", "method": {"name": "r²SCAN+rVV10 without spin–orbit coupling or phonons, as the bare bands' conductivity masses, averaged over each edge's carriers at 300 K", "program": "The DFT code and BoltzTraP2 26.3.1"}, "notes": ["A carrier's mass is the harmonic mean over directions.", "The distance to the next band is the least at one k-point, among the states within 0.1 eV of the edge.", "A density-of-states mass gives the effective density of states at 300 K, and can lie under the conductivity mass where a band isn't parabolic.", "Values are capped at 50 mₑ. A heavier mass is only rough, and the interpolation's noise can make it far too light.", "Coordinates of k are in the reciprocal axes of the conventional cell.", "The remaining notes are on the crystal's structure and ground state.", "In a crystal of molecules, the gap in r²SCAN+rVV10 was typically 35 to 45% narrower than by G₀W₀ in our tests."], "caution": "Some of these results are doubtful; see the notes after them.", "structure": {"cell": {"a": 5.78, "b": 6.262, "c": 13.714, "alpha": 86.83, "beta": 80.03, "gamma": 80.54}, "sites": [["C", "2i", -0.0115, 0.0604, 0.1467], ["C", "2i", -0.0062, 0.1023, 0.2525], ["C", "2i", 0.2156, 0.7521, 0.6969], ["C", "2i", 0.1846, 0.0123, 0.2939], ["C", "2i", 0.2116, 0.0569, 0.3969], ["C", "2i", 0.2413, 0.5502, 0.1798], ["C", "2i", 0.2376, 0.3245, 0.5072], ["C", "2i", 0.3343, 0.7641, 0.1468], ["C", "2i", 0.3795, 0.8589, 0.2401], ["C", "2i", 0.4376, 0.274, 0.9291], ["H", "2i", 0.0868, 0.5786, 0.2384], ["H", "2i", 0.083, 0.3, 0.562], ["H", "2i", 0.1469, 0.8771, 0.0293], ["H", "2i", 0.2177, 0.7494, 0.6177], ["H", "2i", 0.1876, 0.4838, 0.1167], ["H", "2i", 0.2244, 0.5874, 0.7286], ["H", "2i", 0.2558, 0.4948, 0.4992], ["H", "2i", 0.3755, 0.809, 0.7103], ["H", "2i", 0.3115, 0.4052, 0.9037], ["H", "2i", 0.3802, 0.4343, 0.2065], ["H", "2i", 0.3967, 0.2264, 0.5269], ["H", "2i", 0.3569, 0.1271, 0.9411], ["H", "2i", 0.4804, 0.3174, 0.999], ["O", "2i", 0.1628, 0.8278, 0.897], ["O", "2i", 0.2018, 0.2669, 0.4105], ["O", "2i", 0.244, 0.915, 0.459], ["O", "2i", 0.4341, 0.2003, 0.7289], ["N", "2i", 0.154, 0.9071, 0.1018]], "relaxed_in": "r²SCAN+rVV10", "starting_structure": "a measured one from the Crystallography Open Database"}, "values": {"electron_mass_mₑ": 2.1, "electron_masses_by_direction_mₑ": {"at 13° from the normal to the bc plane": 0.9, "at 18° from b": 4.8, "at 16° from the normal to the ab plane": 8.5}, "electron_density_of_states_mass_mₑ": 2.4, "effective_density_of_conduction_states_at_300_K_per_cm3": 9.5e+19, "conduction_bottom_at": "zone-boundary point k = (0.5, 0.5, 0.5)", "distance_to_the_next_conduction_band_eV": 0.08, "hole_mass_mₑ": 18, "hole_masses_by_direction_mₑ": {"at 2° from [1−10]": 7.3, "at 14° from c": 44, "at 23° from [110]": "over 50"}, "hole_density_of_states_mass_mₑ": 12, "effective_density_of_valence_states_at_300_K_per_cm3": 9.9e+20, "valence_top_at": "Γ", "distance_to_the_next_valence_band_eV": 0.07}, "ground_state": {"method": "r²SCAN+rVV10", "program": "dft", "energy_above_hull_meV_per_atom": 187, "magnetic_order": "none"}, "notes_on_the_results": {"notes": ["Holes, whose edge lies at Γ: 7.34 mₑ at 2° from [1−10], 43.8 at 14° from c and 95 at 23° from [110], with a harmonic mean of 17.7. Their density-of-states mass, with all bands and valleys, is 11.6 mₑ. At the edge's own wavevector, the next band lies 0.20 eV lower. Among the states within 0.1 eV of the edge, that vertical distance falls to about 0.07 eV.", "The remaining notes are on the crystal's structure and ground state.", "Its volume ends 9% smaller than in the measured structure from which it began. The calculation leaves out thermal and zero-point expansion."], "on_the_method": {"known_error": "We have no test on crystals of molecules or on bands as narrow as its holes', whose masses depend strongly on the functional, and whose real carriers often hop as small polarons."}}, "run_times": {"this_property": ["r²SCAN+rVV10 single point with band energies, 5 runs (56 atoms, 24 k-points): from 12 s (bands at 62 k-points) to 38 s (bands at 263 k-points) on 16 vCPUs, summing to 1.7 min.", "BoltzTraP2, band interpolation and Boltzmann transport (56 atoms, 6 bands, 537 irreducible k-points): 7 s on 4 vCPUs (AMD EPYC).", "Together these used 28 vCPU-minutes."]}}